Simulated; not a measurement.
{"formula": "CrAs", "space_group": "P6_3/mmc", "property": "surface energy and work function", "of": {"face": "(0 0 0 1)", "terminations": ["As, with Cr at 1.37 Å beneath it as cut", "Cr, with As at 1.36 Å beneath it as cut"]}, "method": {"name": "r²SCAN on a slab", "program": "dft", "known_error": "In our r²SCAN tests on four faces of Fe and Ni, work functions were 0.25 to 1.0 eV too low, and Fe's mean surface energy matched measurement; other magnets' are untested."}, "notes": ["The slab was started in the crystal's magnetic order, and no other was tried at the face.", "The surface stress is rough: in our test on one face of a metal, it went from 0.8 to 1.9 N/m with the mesh and the thickness.", "The moments are sizes, for each element's outermost atoms, however deep those lie. Each is within a sphere whose radius is about 0.4 of its atom's shortest bond, so a change in that bond at the face changes the value by that alone.", "The cut breaks 24.5 Cr–As (2.56 Å) and 8.2 Cr–Cr (2.73 Å) bonds per nm², for the two new faces together.", "The slab's two sides differ, so its energy and stress are their means, and any pair of numbers is in the order of the terminations.", "The slab is bare and stoichiometric. A learned potential (PET-OMat) chose its cut and starting positions, from which r²SCAN relaxed it, with its middle held. A reconstruction may have been missed, and no other thickness was tried.", "The remaining notes are on the crystal's structure and ground state.", "r²SCAN can give a metal moments that are too large, or that the real one lacks, and can choose the wrong order.", "r²SCAN's large moments on Cr made several metals' volumes over 5% too large in our tests."], "caution": "The crystal's structure or ground state is in some doubt; see the notes after the results.", "values": {"mean_surface_energy_J_per_m2": 1.71, "work_function_eV": [4.75, 3.53], "mean_tensile_surface_stress_averaged_over_directions_N_per_m": -0.1, "outer_atoms_move_out_from_slab_middle_A": [{"As": -0.26}, {"Cr": -0.03}], "moment_within_spheres_of_topmost_atoms_μB": [{"Cr": 2.51}, {"Cr": 3.55}], "their_moment_within_spheres_in_the_crystal_μB": [{"Cr": 2.83}, {"Cr": 2.83}]}, "structure": {"cell": {"a": 3.759, "c": 5.46}, "sites": [["Cr", "2a", 0, 0, 0], ["As", "2c", "1/3", "2/3", 0.25]], "relaxed_in": "r²SCAN", "starting_structure": "a measured one from the Crystallography Open Database", "slab": {"atoms": 16, "thickness_A": 10.9, "surface_cell": {"a": 3.76, "b": 6.52, "gamma": 90.0}}}, "ground_state": {"method": "r²SCAN", "program": "dft", "energy_above_hull_meV_per_atom": 0, "magnetic_order": "antiferromagnetic"}, "notes_on_the_results": {"notes": ["Another cut of this face gives 1.67 J/m².", "The remaining notes are on the crystal's structure and ground state.", "Its volume ends 7% larger than in the measured structure from which it began, which is beyond the usual error.", "The crystal's relaxation began in space group Pnma with 8 atoms in the primitive cell, and ended within 0.03 Å of the higher symmetry of space group P6_3/mmc."]}, "run_times": {"this_property": ["The learned potential PET-OMat, first guess at the structure, which DFT may not use (8 atoms): 6 s on 4 vCPUs (AMD EPYC).", "The learned potential PET-OMat, screening and relaxations of candidate slabs, 4 runs (at most 96 atoms): from 28 s (1 face) to 2.5 min (13 faces) on 16 vCPUs, summing to 5.0 min.", "r²SCAN relaxation in a fixed cell, 5 runs (spin-polarised, cell with vacuum): from 36 s (16 atoms, 70 k-points, 4 steps) to 2.9 min (32 atoms, 30 k-points, 5 steps) on 16 vCPUs (AMD EPYC), summing to 7.6 min.", "r²SCAN single point, 8 runs (spin-polarised): from 27 s (8 atoms, 1,500 k-points) to 3.6 min (32 atoms, 72 k-points, cell with vacuum) on 16 vCPUs (AMD EPYC), summing to 10 min.", "Together these used 6.2 vCPU-hours.", "These runs were for 5 cuts of its faces together."]}}